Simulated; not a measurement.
{"formula": "PdTiSe2", "space_group": "C2/m", "property": "electric field gradients and quadrupole couplings", "method": {"name": "r²SCAN+rVV10", "program": "dft", "known_error": "In our tests on 74 crystals, 83 quadrupole couplings of various elements lay typically 10% from the measured ones, and within 25% four times in five, though small ones can be far off."}, "notes": ["The gradients are for atoms at rest. Vzz is the tensor's principal value of largest size. A coupling is the size of eQVzz/h, for the isotope's tabulated quadrupole moment Q (Stone, IAEA, INDC(NDS)-0833, 2021). A site's number counts its element's sites in the structure's order."], "caution": "The crystal's structure or ground state is in some doubt; see the notes after the results.", "structure": {"cell": {"a": 15.15, "b": 3.512, "c": 6.545, "beta": 94.9}, "sites": [["Pd", "4i", 0.1923, 0, 0.0921], ["Ti", "4i", 0.3449, 0, 0.589], ["Se", "4i", 0.0538, 0, 0.259], ["Se", "4i", 0.1903, 0, 0.7033]], "relaxed_in": "r²SCAN+rVV10", "starting_structure": "a calculated one from the Alexandria database"}, "values": {"sites": {"Pd": {"Vzz_1e21_V_per_m2": null}, "Ti": {"Vzz_1e21_V_per_m2": 2.53, "asymmetry": 0.18, "Vzz_axis": "at 85° to its shortest bond (to Se)", "isotope": "49Ti", "quadrupole_coupling_size_MHz": 15.1, "highest_NQR_line_MHz": 3.23}, "Se1": {"Vzz_1e21_V_per_m2": 14.0, "asymmetry": 0.08}, "Se2": {"Vzz_1e21_V_per_m2": 8.26, "asymmetry": 0.09}}}, "ground_state": {"method": "r²SCAN+rVV10", "program": "dft", "energy_above_hull_meV_per_atom": 149, "magnetic_order": "none"}, "notes_on_the_results": {"notes": ["In 10²¹ V/m², Vzz comes out as −5.02 (asymmetry 0.12) at Pd. That isn't given as a value, since it's what is left of large parts that cancel, on which our codes have disagreed.", "The remaining notes are on the crystal's structure and ground state.", "At its size, the gap in r²SCAN+rVV10 is typically 20 to 40% too narrow, by our tests, and can be under half the real one."]}, "run_times": {"this_property": ["r²SCAN+rVV10 single point with electric field gradients (8 atoms, 240 k-points): 34 s on 4 vCPUs (Intel Xeon)."]}}